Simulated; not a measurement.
{"material": "amorphous SiO₂/largely crystalline HfO₂ with an oxide layer of 75% B and 25% Pm", "family": "dipole layers between amorphous silica and largely crystalline hafnia", "design": {"dopant": "B", "codopant": "Pm", "share": 25}, "added_cations_1e14_per_cm2": {"B": 5.44, "Pm": 1.81}, "method": "Learned potentials made this structure. NEP89 quenched the two films, and PET-MAD relaxed them, and then, with every mass set to 25 u, melted the middle of the stack at 5000 K, held it at 3200 K for 4.5 ps, cooled it to 1400 K in 9 ps and then to 100 K, and relaxed it. r²SCAN in our DFT code at 500 eV (PAW, Γ point, dipole correction) then relaxed it for up to 12 steps, towards 0.12 eV/Å. Atoms tagged 0 stayed where the potentials put them, and those tagged 2 moved as one body. The undoped stacks' and crystalline oxides' values were calculated beforehand in our DFT code, with the same PAW files. A threshold shift is the vacuum step of a blank, which is the same stack with a layer of HfO₂, less this stack's. The learned potential is poor for open 4f shells, so it melted La in place of Pm, and only the DFT relaxation tells the two apart. There Pm is trivalent, with its 4f electrons held in the core, so their levels are left out of the gap.", "check_against_measurements": "This method missed its check: for six elements, differences between mean shifts were 0.32 V off, where 0.25 was allowed and predicting no change gives 0.44. That supports a large change's direction, and not its size. The other quantities are unchecked. No measured shift was compared for B. No measured shift was compared for Pm.", "limits": "There is no silicon channel, gate metal or fixed charge, and the layer was put at the interface by hand. The potentials have no explicit long-range electrostatics. PET-MAD's energies favour large dipoles more than r²SCAN's do, so it probably exaggerates differences between layers. The slab's free faces can set its gap. The melt's height is fixed by an assumed volume for each oxide, which the added thickness mostly repeats.", "note": "This is one small glass. Its step scatters from glass to glass by 0.6 to 1.2 V, depending on the layer, so only the mean of many is a prediction. A state's shares are as our DFT code divides it among the atoms, and another division would give other shares.", "caution": "Some of these results are doubtful; see the notes after them.", "zero_of_the_shifts": "The blank only adds HfO₂ to HfO₂, which should shift nothing, yet its vacuum step lies 0.26 ± 0.05 V from that of the stack with no layer, for an unknown cause. So the zero of these shifts is unsure by about that much, and those from the blank were mostly more negative than the measured ones.", "threshold_shift_of_all_cells_V": {"mean": -0.311, "standard_error": 0.077, "cells": 128, "mean_from_the_stack_with_no_layer": -0.047}, "r2SCAN": {"vacuum_step_hafnia_less_silica_eV": -1.397, "slab_gap_eV": 4.177, "highest_filled_state_shares": {"Si": 0.0, "O": 0.94, "Hf": 0.06, "B": 0.0, "Pm": 0.0}, "lowest_empty_state_shares": {"Si": 0.0, "O": 0.38, "Hf": 0.61, "B": 0.01, "Pm": 0.0}, "threshold_shift_V": -0.007, "largest_force_left_eV_per_angstrom": 0.107, "dopants": {"B": {"effective_coordination_number": 3.12, "oxygen_bond_angstrom": 1.394, "share_of_its_oxygens_on_Si": 0.11, "share_of_its_oxygens_on_Hf": 0.89}, "Pm": {"effective_coordination_number": 5.85, "oxygen_bond_angstrom": 2.416, "share_of_its_oxygens_on_Si": 0.08, "share_of_its_oxygens_on_Hf": 0.92}}, "Si_O_Si_bridges": 46, "oxygens_on_one_Si": 4, "O_O_bonds": 0}, "structure_from_the_learned_potentials": {"cell_angstrom": [10.5, 10.5, 29.0], "elements": "Si O Si O O Si Si O Si O O O O Si O Si O O O O Si O Si O O Si Si Si O O O O Si O O Si O O O Si O O O Si O Si O O O O O O O Si Si O O O O O O O Si Si Si O Si O O Si O O O Hf O O O Hf Hf O Hf O O O O O O O O O O Hf O O O Hf O O O Hf O O O O O Hf O O O Hf O Hf O Hf Hf O Hf O O O O O Hf Hf O Hf Hf O O O Hf O Hf Hf O O Hf O O O Hf O Hf Hf B B B O O O O O Pm O O B O O Pm O B O O B", "tags": "00001100011011111111101000011110101011010100110101001100111000000000110012211121221212212221111111212211222122122122121112221111221221122122211111111111111111111111", "positions_angstrom": [[4.75, 7.036, 8.846], [2.42, 5.132, 6.1], [0.911, 1.338, 6.365], [9.968, 1.146, 5.596], [8.306, 0.499, 12.169], [7.439, 5.717, 9.535], [4.015, 5.354, 6.478], [6.361, 6.863, 9.056], [9.177, 10.267, 6.029], [10.164, 8.27, 9.911], [5.583, 0.702, 12.075], [8.077, 5.046, 8.199], [2.589, 4.806, 15.452], [4.181, 0.855, 11.25], [6.879, 4.724, 10.718], [0.801, 8.34, 12.868], [2.871, 4.438, 10.718], [10.256, 7.184, 12.322], [4.507, 0.987, 9.656], [2.141, 8.765, 9.571], [1.635, 4.642, 9.646], [4.184, 5.686, 8.087], [3.047, 8.5, 10.884], [8.884, 2.545, 8.311], [4.571, 6.675, 5.69], [6.017, 2.934, 6.453], [1.333, 4.062, 6.694], [7.012, 1.292, 11.611], [2.194, 7.912, 12.124], [9.129, 4.26, 12.29], [3.495, 9.93, 11.454], [9.097, 10.41, 7.669], [0.014, 3.533, 11.889], [2.568, 8.235, 5.709], [3.285, 2.093, 11.809], [8.727, 3.839, 7.338], [0.247, 9.81, 12.289], [7.039, 1.254, 9.976], [7.56, 3.459, 6.248], [9.29, 7.57, 11.077], [10.188, 4.301, 6.7], [7.019, 2.737, 12.332], [1.618, 2.688, 5.859], [0.97, 7.788, 9.062], [1.341, 6.224, 9.34], [9.87, 0.525, 11.665], [4.386, 8.223, 7.786], [10.443, 1.944, 12.147], [6.209, 0.022, 7.705], [9.842, 0.62, 10.055], [0.701, 8.116, 7.527], [10.209, 9.089, 5.509], [0.333, 3.944, 10.344], [2.881, 3.652, 12.177], [6.171, 10.5, 6.075], [0.667, 1.459, 7.965], [8.703, 6.312, 10.312], [6.927, 5.053, 13.489], [4.171, 7.45, 10.318], [5.818, 1.536, 5.614], [7.659, 10.104, 5.499], [1.819, 3.884, 8.215], [4.148, 8.184, 6.163], [5.887, 1.155, 8.815], [1.2, 8.951, 6.223], [4.926, 4.071, 6.06], [9.696, 1.158, 8.555], [5.078, 9.391, 5.574], [1.353, 3.911, 12.741], [7.492, 4.282, 12.191], [1.77, 10.483, 6.235], [5.759, 2.565, 8.024], [0.792, 1.559, 17.508], [4.352, 2.48, 23.077], [0.352, 9.484, 21.488], [6.43, 9.643, 17.497], [6.568, 0.243, 15.398], [2.947, 9.362, 19.055], [7.018, 7.73, 21.974], [1.725, 7.822, 19.884], [4.354, 5.978, 23.076], [3.209, 0.73, 23.498], [2.483, 10.033, 17.31], [5.651, 7.728, 23.446], [3.897, 2.715, 15.36], [0.354, 5.982, 21.488], [5.602, 9.482, 21.49], [8.623, 8.963, 14.065], [0.399, 4.23, 23.443], [8.128, 2.48, 21.685], [8.13, 5.98, 21.683], [9.903, 2.763, 16.586], [9.562, 6.177, 18.346], [1.818, 0.519, 19.941], [3.093, 2.418, 18.458], [0.826, 6.116, 19.266], [4.59, 7.373, 15.625], [4.273, 7.742, 18.587], [8.458, 4.23, 23.496], [3.748, 6.188, 16.822], [5.599, 2.481, 21.49], [3.21, 7.731, 23.498], [9.676, 0.452, 19.834], [9.822, 3.153, 18.745], [0.349, 2.479, 21.485], [9.603, 2.479, 23.073], [3.207, 4.231, 23.501], [9.116, 1.752, 15.075], [5.649, 4.229, 23.446], [9.606, 9.479, 23.076], [6.992, 0.872, 19.834], [9.603, 5.979, 23.073], [0.402, 0.731, 23.445], [1.031, 2.296, 19.362], [1.767, 4.23, 21.972], [2.88, 9.481, 21.686], [2.765, 1.466, 16.708], [5.602, 5.98, 21.489], [9.171, 9.212, 16.893], [8.375, 1.146, 17.479], [1.573, 4.291, 19.807], [8.46, 0.732, 23.5], [4.354, 9.48, 23.075], [7.017, 0.73, 21.975], [4.75, 0.737, 16.715], [8.146, 9.876, 18.568], [6.231, 6.441, 14.809], [9.53, 8.655, 19.597], [2.877, 2.481, 21.687], [2.881, 5.979, 21.686], [4.802, 1.882, 19.529], [5.65, 0.732, 23.447], [1.766, 0.729, 21.971], [8.514, 10.404, 15.431], [8.077, 8.398, 11.763], [8.129, 9.48, 21.692], [1.768, 7.73, 21.972], [5.98, 2.643, 18.187], [8.46, 7.727, 23.5], [0.401, 7.731, 23.444], [7.016, 4.23, 21.972], [7.36, 4.336, 19.783], [7.91, 2.543, 19.025], [7.639, 5.631, 18.179], [10.051, 9.705, 20.255], [5.838, 10.44, 16.586], [7.759, 8.437, 13.114], [1.365, 2.737, 15.543], [8.022, 3.83, 17.133], [5.436, 5.842, 18.027], [0.179, 4.652, 15.917], [6.732, 7.398, 19.2], [6.201, 2.679, 15.814], [4.919, 4.828, 15.492], [7.629, 6.452, 16.219], [3.794, 4.053, 14.825], [4.427, 0.053, 19.464], [6.603, 7.895, 13.549], [10.169, 7.168, 16.003], [0.876, 8.227, 14.457], [5.477, 7.102, 18.709], [3.829, 4.167, 13.384], [1.821, 6.459, 17.541], [1.39, 4.102, 15.56]]}, "structure_after_r2SCAN": {"cell_angstrom": [10.5, 10.5, 29.0], "elements": "Si O Si O O Si Si O Si O O O O Si O Si O O O O Si O Si O O Si Si Si O O O O Si O O Si O O O Si O O O Si O Si O O O O O O O Si Si O O O O O O O Si Si Si O Si O O Si O O O Hf O O O Hf Hf O Hf O O O O O O O O O O Hf O O O Hf O O O Hf O O O O O Hf O O O Hf O Hf O Hf Hf O Hf O O O O O Hf Hf O Hf Hf O O O Hf O Hf Hf O O Hf O O O Hf O Hf Hf B B B O O O O O Pm O O B O O Pm O B O O B", "tags": "00001100011011111111101000011110101011010100110101001100111000000000110012211121221212212221111111212211222122122122121112221111221221122122211111111111111111111111", "positions_angstrom": [[4.75, 7.036, 8.846], [2.42, 5.132, 6.1], [0.911, 1.338, 6.365], [9.968, 1.146, 5.596], [8.3, 0.499, 12.161], [7.43, 5.709, 9.518], [4.015, 5.354, 6.478], [6.361, 6.863, 9.056], [9.177, 10.267, 6.029], [10.159, 8.263, 9.874], [5.552, 0.645, 12.006], [8.077, 5.046, 8.199], [2.483, 4.916, 15.106], [4.151, 0.852, 11.206], [6.868, 4.651, 10.641], [0.784, 8.359, 12.812], [2.883, 4.457, 10.581], [10.188, 7.217, 12.308], [4.491, 0.958, 9.618], [2.144, 8.772, 9.539], [1.602, 4.662, 9.601], [4.184, 5.686, 8.087], [3.034, 8.512, 10.859], [8.884, 2.545, 8.311], [4.571, 6.675, 5.69], [6.017, 2.934, 6.453], [1.333, 4.062, 6.694], [6.984, 1.247, 11.596], [2.148, 7.88, 12.049], [9.097, 4.2, 12.247], [3.414, 9.957, 11.446], [9.097, 10.41, 7.669], [0.007, 3.532, 11.817], [2.568, 8.235, 5.709], [3.311, 2.135, 11.756], [8.727, 3.839, 7.338], [0.241, 9.824, 12.241], [7.038, 1.26, 9.969], [7.56, 3.459, 6.248], [9.268, 7.581, 11.018], [10.188, 4.301, 6.7], [6.955, 2.693, 12.334], [1.618, 2.688, 5.859], [0.97, 7.788, 9.062], [1.322, 6.233, 9.318], [9.86, 0.536, 11.644], [4.386, 8.223, 7.786], [10.485, 1.949, 12.072], [6.209, 0.022, 7.705], [9.811, 0.607, 10.042], [0.701, 8.116, 7.527], [10.209, 9.089, 5.509], [0.291, 3.971, 10.28], [2.897, 3.708, 12.029], [6.171, 10.5, 6.075], [0.667, 1.459, 7.965], [8.683, 6.279, 10.331], [6.847, 4.99, 13.374], [4.174, 7.469, 10.314], [5.818, 1.536, 5.614], [7.659, 10.104, 5.499], [1.819, 3.884, 8.215], [4.148, 8.184, 6.163], [5.887, 1.155, 8.815], [1.2, 8.951, 6.223], [4.926, 4.071, 6.06], [9.696, 1.158, 8.555], [5.078, 9.391, 5.574], [1.369, 3.962, 12.605], [7.465, 4.221, 12.109], [1.77, 10.483, 6.235], [5.759, 2.565, 8.024], [0.681, 1.617, 16.973], [4.187, 2.535, 22.49], [0.186, 9.538, 20.902], [6.483, 9.698, 16.544], [6.428, 0.543, 14.67], [2.734, 9.483, 18.499], [6.852, 7.785, 21.387], [1.573, 7.909, 19.325], [4.189, 6.034, 22.489], [3.043, 0.786, 22.912], [2.326, 10.105, 16.75], [5.486, 7.783, 22.859], [3.808, 2.836, 14.947], [0.188, 6.037, 20.901], [5.437, 9.537, 20.903], [8.418, 8.787, 13.928], [0.234, 4.285, 22.856], [7.962, 2.535, 21.098], [7.965, 6.035, 21.096], [9.804, 2.787, 16.021], [9.354, 6.171, 17.728], [1.613, 0.609, 19.361], [2.977, 2.504, 17.887], [0.583, 6.243, 18.72], [4.347, 7.476, 15.176], [4.144, 7.932, 18.062], [8.293, 4.285, 22.909], [3.58, 6.356, 16.469], [5.434, 2.536, 20.903], [3.045, 7.786, 22.911], [9.403, 0.268, 19.198], [9.667, 3.158, 18.189], [0.183, 2.534, 20.899], [9.438, 2.534, 22.486], [3.042, 4.286, 22.914], [9.127, 1.625, 14.617], [5.484, 4.284, 22.859], [9.441, 9.534, 22.49], [6.785, 0.877, 19.262], [9.438, 6.034, 22.486], [0.236, 0.786, 22.858], [0.946, 2.423, 18.771], [1.602, 4.285, 21.386], [2.715, 9.536, 21.099], [2.642, 1.518, 16.139], [5.437, 6.034, 20.902], [9.049, 9.131, 16.576], [8.208, 1.145, 16.943], [1.403, 4.416, 19.223], [8.295, 0.787, 22.914], [4.189, 9.535, 22.488], [6.852, 0.785, 21.388], [4.598, 0.729, 16.092], [7.893, 9.645, 18.144], [5.99, 6.534, 14.422], [9.385, 8.447, 19.168], [2.712, 2.536, 21.101], [2.716, 6.034, 21.099], [4.687, 1.953, 18.93], [5.485, 0.787, 22.861], [1.601, 0.784, 21.384], [8.283, 10.412, 15.172], [8.053, 8.484, 11.557], [7.964, 9.536, 21.105], [1.603, 7.785, 21.385], [5.859, 2.668, 17.55], [8.294, 7.782, 22.913], [0.236, 7.786, 22.857], [6.851, 4.285, 21.385], [7.194, 4.306, 19.196], [7.782, 2.465, 18.437], [7.483, 5.53, 17.577], [9.868, 9.592, 19.695], [5.72, 10.565, 15.807], [7.605, 8.427, 12.866], [1.266, 2.853, 15.066], [7.889, 3.859, 16.505], [5.42, 6.114, 17.64], [0.027, 4.754, 15.346], [6.613, 7.872, 18.72], [6.086, 2.801, 15.225], [4.805, 4.931, 15.294], [7.428, 6.56, 15.747], [3.708, 4.209, 14.561], [4.246, 0.147, 18.889], [6.371, 7.928, 13.098], [9.832, 7.173, 15.522], [0.866, 8.291, 14.384], [5.403, 7.399, 18.219], [3.859, 4.392, 13.125], [1.625, 6.567, 17.055], [1.271, 4.226, 15.089]]}, "notes_on_the_results": {"known_limit": "Where our DFT code holds a lanthanide's 4f shell in the core, it uses pslibrary's PAW files with an added f projector. That projector was set by agreement with VASP, so a repeat in VASP isn't wholly independent. "}, "run_times": ["melt and quench of 2 cells with the learned potential PET-MAD, 64 runs (164 atoms): 3,337 to 7,454 s each on 4 vCPUs (AMD EPYC).", "r²SCAN relaxation in our DFT code, 128 runs (164 atoms): 127 to 736 s each on 16 vCPUs (AMD EPYC, Intel Xeon).", "HSE06 single point in our DFT code, 4 runs (164 atoms): 388 to 731 s each on 16 vCPUs (AMD EPYC, Intel Xeon)."]}